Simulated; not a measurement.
{"formula": "Ca3TeSe2", "space_group": "Immm", "property": "electric field gradients and quadrupole couplings", "method": {"name": "r²SCAN+rVV10", "program": "dft", "known_error": "In our tests on 74 crystals, 83 quadrupole couplings of various elements lay typically 10% from the measured ones, and within 25% four times in five, though small ones can be far off."}, "notes": ["The gradients are for atoms at rest. Vzz is the tensor's principal value of largest size. A coupling is the size of eQVzz/h, for the isotope's tabulated quadrupole moment Q (Stone, IAEA, INDC(NDS)-0833, 2021). A site's number counts its element's sites in the structure's order.", "Spin–orbit coupling is left out, which can move the gradients at and beside Te. In our tests it moved some heavy elements' by next to nothing, and Bi's in Bi₂Se₃ by over half.", "The remaining notes are on the crystal's structure and ground state.", "The gap in r²SCAN+rVV10 is typically 20 to 30% too narrow, by our tests.", "With spin–orbit coupling a gap in r²SCAN+rVV10 is usually too narrow, so it needn't be nearer the real one than the gap without."], "caution": "Some of these results are doubtful; see the notes after them.", "values": {"sites": {"Ca1": {"Vzz_1e21_V_per_m2": -0.94, "asymmetry": 0.15, "Vzz_axis": "along b (towards a neighbouring Te)", "isotope": "43Ca", "quadrupole_coupling_size_MHz": 0.932, "highest_NQR_line_MHz": 0.199}, "Ca2": {"Vzz_1e21_V_per_m2": 0.73, "asymmetry": 0.05, "Vzz_axis": "along b (towards a neighbouring Se)", "isotope": "43Ca", "quadrupole_coupling_size_MHz": 0.72, "highest_NQR_line_MHz": 0.154}, "Te": {"Vzz_1e21_V_per_m2": 3.4, "asymmetry": 0.02}, "Se": {"Vzz_1e21_V_per_m2": -1.13, "asymmetry": 0.81}}}, "structure": {"cell": {"a": 4.271, "b": 6.082, "c": 12.859}, "sites": [["Ca", "2a", 0, 0, 0], ["Ca", "4i", 0, 0, 0.3222], ["Te", "2d", 0.5, 0, 0.5], ["Se", "4j", 0.5, 0, 0.1651]], "relaxed_in": "r²SCAN+rVV10", "starting_structure": "a calculated one from the Alexandria database"}, "ground_state": {"method": "r²SCAN+rVV10", "program": "dft", "energy_above_hull_meV_per_atom": 25, "magnetic_order": "none"}, "notes_on_the_results": {"notes": ["Where the asymmetry is near 1, Vzz's sign and axis say little."]}, "run_times": {"this_property": ["r²SCAN+rVV10 single point with electric field gradients (6 atoms, 240 k-points): 13 s on 4 vCPUs (AMD EPYC)."]}}